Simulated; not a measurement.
{"formula": "Ca2Zr3O8", "space_group": "C2/m", "property": "surface energy and band edges", "of": {"face": "(1 1 0)", "termination": "O, with O at 0.37 Å and Ca at 0.65 Å beneath it as cut"}, "method": {"name": "r²SCAN on a slab, with HSE06 for the band edges that are marked so", "program": "dft", "known_error": "In our tests on ten faces, ionisation energies were on average 0.4 eV off in HSE06 and 0.8 in r²SCAN, and up to 1.1 and 1.7 too low (MgO), and seven faces' affinities 0.3 and 0.4 eV off on average, and up to 0.9 and 1.2; the surface energy is untested."}, "notes": ["The band edges are the crystal's own, and leave out the face's states in the gap.", "The cut breaks 6.0 Ca–O (2.36 Å) and 6.0 Zr–O (2.04 Å) bonds per nm², for the two new faces together.", "The slab is bare and stoichiometric. A learned potential (PET-OMat) chose its cut and starting positions, from which r²SCAN relaxed it, with its middle held. A reconstruction may have been missed.", "The remaining notes are on the crystal's structure and ground state.", "The gap in r²SCAN is typically 20 to 30% too narrow, by our tests."], "caution": "The crystal's structure or ground state is in some doubt; see the notes after the results.", "values": {"surface_energy_J_per_m2": 1.13, "ionisation_energy_eV": 6.58, "electron_affinity_eV": 2.25, "ionisation_energy_hse06_eV": 7.32, "electron_affinity_hse06_eV": 1.92, "gap_at_face_eV": 3.99, "filled_surface_states_above_valence_top_eV": 0.34, "tensile_surface_stress_averaged_over_directions_N_per_m": 0.3, "outer_atoms_move_out_from_slab_middle_A": {"O": -0.1}}, "structure": {"cell": {"a": 11.301, "b": 6.514, "c": 5.422, "beta": 111.2}, "sites": [["Ca", "4i", 0.2799, 0, 0.849], ["Zr", "2a", 0, 0, 0], ["Zr", "4h", 0, 0.2639, 0.5], ["O", "4i", 0.1017, 0, 0.4138], ["O", "4i", 0.3968, 0, 0.5687], ["O", "8j", 0.1109, 0.2185, 0.8974]], "relaxed_in": "r²SCAN", "starting_structure": "a calculated one from the Open Quantum Materials Database", "slab": {"atoms": 39, "thickness_A": 16.6, "surface_cell": {"a": 5.42, "b": 6.52, "gamma": 71.7}}}, "ground_state": {"method": "r²SCAN", "program": "dft", "energy_above_hull_meV_per_atom": 59, "magnetic_order": "none"}, "notes_on_the_results": {"notes": ["The remaining notes are on the crystal's structure and ground state.", "Learned potentials relaxed some other structures of this formula and put them higher, and DFT didn't calculate them, so one may still be lower."]}, "run_times": {"this_property": ["The learned potential PET-OMat, first guess at the structure, which DFT may not use (13 atoms): 14 s on 4 vCPUs (Intel Xeon).", "The learned potential PET-OMat, screening and relaxations of candidate slabs, 3 runs (at most 128 atoms): from 70 s (1 face) to 5.7 min (15 faces) on 16 vCPUs, summing to 8.2 min.", "r²SCAN relaxation in a fixed cell, 2 runs (cell with vacuum): 22 s (26 atoms, 9 k-points, 5 steps) and 48 s (52 atoms, 6 k-points, 6 steps) on 4 vCPUs.", "r²SCAN single point, 4 runs: from 7 s (13 atoms, 80 k-points) to 29 s (52 atoms, 9 k-points, cell with vacuum) on 4 vCPUs, summing to 61 s.", "r²SCAN relaxation in a fixed cell, 4 runs (cell with vacuum): from 11 s (39 atoms, 9 k-points, 4 steps) to 27 s (78 atoms, 6 k-points, 5 steps) on 16 vCPUs, summing to 69 s.", "r²SCAN single point, 5 runs (cell with vacuum): from 13 s (52 atoms, 4 k-points) to 35 s (78 atoms, 9 k-points) on 16 vCPUs (AMD EPYC), summing to 97 s.", "r²SCAN single point, 3 runs: from 13 s (13 atoms, 80 k-points) to 18 s (26 atoms, 6 k-points, cell with vacuum) on 4 vCPUs (AMD EPYC), summing to 48 s.", "r²SCAN single point with band energies, 3 runs (cell with vacuum): from 31 s (39 atoms, 16 k-points, bands at 22 k-points) to 74 s (78 atoms, 9 k-points, bands at 20 k-points) on 16 vCPUs (AMD EPYC), summing to 2.3 min.", "r²SCAN single point with band energies, 2 runs (13 atoms, bands at 1 k-point): 6 s (30 k-points) and 8 s (48 k-points) on 4 vCPUs (AMD EPYC).", "HSE06 single point with band energies (13 atoms, 30 k-points, bands at 6 k-points): 17 s on 16 vCPUs (AMD EPYC).", "HSE06 single point, 3 runs (cell with vacuum): from 22 s (26 atoms, 6 k-points) to 68 s (52 atoms, 4 k-points) on 16 vCPUs (AMD EPYC), summing to 1.9 min.", "Together these used 4.3 vCPU-hours.", "These runs were for 3 cuts of its faces together."]}}